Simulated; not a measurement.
{"molecule": "BHEt2", "what": "The cross section and rate for the ionisation of diethylborane by electrons, with its polarisability, in the gas", "formula": "C4H11B", "ligands": {"Et": "ethyl"}, "about": "Each species is calculated as one molecule in vacuum, in its lowest form found. Molecules are chosen to fill series, and some have never been made.", "series": ["The ions of MHEt2, in the gas", "The ions of BEt2X, in the gas", "The ions of BHX2, in the gas", "The ions of BH₃₋ₙEtₙ, in the gas", "The ions of BHEtₙ, in the gas"], "method": {"structure": "The lowest form found of the neutral, a singlet, from starts that the learned potential OrbMol-v2 proposed. It was relaxed in ωB97X-D3(BJ), in PySCF.", "cross_section": "The binary-encounter-Bethe (BEB) model of Kim and Rudd (Phys. Rev. A 50, 3954), a formula with no fitted constant, on the binding and kinetic energies of Hartree–Fock orbitals from PySCF 2.15.1. Those are in def2-TZVP. The level with the largest share (100%) of the orbital that ωB97X-D3(BJ)'s ion lacks is moved to ωB97M-V's vertical ionisation energy, as is any that lies above that, and the others keep Hartree–Fock's energies, which are often too deep. The rates depend strongly on those levels, so they're rougher than the peak. It's the total over all the ions that a collision gives, but leaves out excitation followed by autoionisation. Orbitals of like energies are listed together.", "on_G₀W₀'s_levels": "The same sum, on ωB97X-D3(BJ)'s orbitals in that basis, with their binding energies from PySCF's G₀W₀ (density-fitted, by analytic continuation), and with no level moved. Each estimates a band of the photoelectron spectrum, without spin–orbit coupling, though beyond about 20 eV a real band often breaks up into satellites. Levels that DFT puts deeper than 40 eV only keep DFT's energies, and are marked so. A level's make-up is Löwdin's, in the free atoms' orbitals.", "dipole_and_polarisability": "ωB97M-V without its VV10 term, in PySCF, with all electrons in x2c-TZVPPall and diffuse functions. The polarisability is the electronic part alone, from the dipole in small static fields."}, "checks_against_measurements": ["On 13 measured peak cross sections of main-group molecules (etchants, CO2 and halides of Si, Ga, Ge and Sn), BEB on Hartree–Fock's levels is off by a mean of 1.54 Å² (20.6%), and it misses the limits that were set beforehand (20% in values, 50% in their differences, and 85% of those with the right sign). Its mean signed error is -9.8%, and its largest is 3.71 Å². Its differences between related molecules are 38% off, and 10 of the 11 that are clearly not zero have the right sign. On those 13, BEB on G₀W₀'s levels is off by 22.7%, and misses the limits too. On 7 more (alcohols, oxides of nitrogen and C2H2), which are too few to judge, the two are off by 12.5% and 20.6%, or 16.1% and 19.5% with a rough value for SiMe4.", "The rates, and the cross sections away from the peak, aren't checked.", "On 240 measured photoelectron bands up to 20 eV, of 50 small closed-shell molecules with no metal (matched in order), G₀W₀ is off by a mean of 0.24 eV (1.6%) and at most 1.0 eV, which passes the limit of 3% that was set beforehand. On 58 measured first bands of closed shells, many with heavy atoms, G₀W₀ is off by a mean of 0.15 eV (1.3%) and at most 0.5 eV, which passes the limit of 3% that was set beforehand. Radicals' aren't checked.", "On 16 measured polarisabilities (of hydrides, halides, three metallocenes and OsO4), ωB97M-V is off by a mean of 0.31 Å³ (3.6%), which passes the limit of 6% that was set beforehand, as do its trends. It had no case like this one, so this counts as unchecked."], "vertical_ionisation_energy_eV": {"ωB97M-V": 10.49, "PBE0-D3(BJ)": 10.17, "r²SCAN-D4": 9.91, "B2GP-PLYP-D3(BJ)": 10.47, "CCSD(T)": 10.66}, "Hartree–Fock_orbitals_[binding_eV,kinetic_eV,electrons]": [[11.5, 33.1, 2, "moved to the ionisation energy"], [11.8, 29.3, 2], [13.1, 27.3, 4], [13.8, 30.9, 4], [15.0, 27.0, 2], [15.9, 24.8, 4], [16.3, 22.9, 2], [17.4, 26.8, 2], [22.6, 33.3, 2], [23.2, 33.9, 2], [27.3, 35.0, 2], [27.9, 33.6, 2], [206.4, 296.7, 2], [304.9, 435.9, 8]], "BEB_cross_section_Å²": {"12 eV": 0.193, "15 eV": 1.26, "20 eV": 4.32, "30 eV": 8.88, "50 eV": 12.6, "70 eV": 13.4, "100 eV": 13.0, "200 eV": 10.2, "500 eV": 5.93, "1000 eV": 3.58}, "its_peak": {"eV": 74, "Å²": 13.4}, "BEB_rate_coefficient_for_Maxwellian_electrons_m³_per_s": {"kT = 2 eV": {"value": 1.9e-16, "with_the_methods'_highest_and_lowest_ionisation_energies": [1.8e-16, 2.3e-16]}, "kT = 3 eV": {"value": 1.9e-15, "with_the_methods'_highest_and_lowest_ionisation_energies": [1.9e-15, 2.1e-15]}, "kT = 5 eV": {"value": 1.5e-14, "with_the_methods'_highest_and_lowest_ionisation_energies": [1.5e-14, 1.6e-14]}, "kT = 10 eV": {"value": 8.6e-14, "with_the_methods'_highest_and_lowest_ionisation_energies": [8.6e-14, 8.9e-14]}}, "on_G₀W₀'s_levels": {"G₀W₀_levels_[binding_eV,kinetic_eV,electrons,make-up]": [[10.9, 33.9, 2, "58% C 2p, 23% H 1s"], [11.2, 29.7, 2, "39% C 2p, 32% H 1s"], [12.6, 28.0, 4, "51% C 2p, 45% H 1s"], [13.0, 31.5, 4, "68% C 2p, 27% H 1s"], [14.1, 27.9, 2, "57% C 2p, 28% H 1s"], [15.0, 25.4, 4, "64% C 2p, 28% H 1s"], [15.4, 23.2, 2, "63% C 2p, 29% H 1s"], [16.2, 27.4, 2, "48% C 2p, 26% H 1s"], [20.3, 34.0, 2, "38% C 2s, 34% H 1s"], [20.8, 34.8, 2, "37% C 2s, 32% H 1s"], [24.1, 35.0, 4, "58% C 2s, 26% H 1s"], [186.0, 296.2, 2, "99% B 1s", "DFT's"], [279.0, 435.5, 8, "99% C 1s", "DFT's"]], "BEB_cross_section_Å²": {"12 eV": 0.203, "15 eV": 1.58, "20 eV": 5.07, "30 eV": 10.1, "50 eV": 14.0, "70 eV": 14.7, "100 eV": 14.1, "200 eV": 11.0, "500 eV": 6.36, "1000 eV": 3.83}, "its_peak": {"eV": 71, "Å²": 14.7}, "BEB_rate_coefficient_for_Maxwellian_electrons_m³_per_s": {"kT = 2 eV": 2.2e-16, "kT = 3 eV": 2.3e-15, "kT = 5 eV": 1.7e-14, "kT = 10 eV": 9.8e-14}, "agreement": "Its first level, at 10.86 eV, is 4% above ωB97M-V's vertical ionisation energy. Its peak is 9% above that on Hartree–Fock's levels, and its rate at kT = 3 eV is 19% above theirs."}, "in_ωB97M-V": {"dipole_moment_D": 0.52, "mean_polarisability_Å³": 9.89}, "atoms_in_ωB97X-D3(BJ)_Å": "B 0.000 0.000 0.000; H 1.055 0.566 0.167; C -2.277 -0.877 1.061; C -0.935 -0.166 1.250; H -2.912 -0.350 0.331; H -2.846 -0.945 2.003; H -2.139 -1.904 0.686; H -0.330 -0.672 2.030; H -1.084 0.846 1.677; C 0.623 -0.287 -2.555; C -0.374 -0.545 -1.422; H 0.781 0.793 -2.704; H 0.286 -0.710 -3.515; H 1.606 -0.727 -2.323; H -1.376 -0.146 -1.679; H -0.565 -1.631 -1.306", "run_times": ["ωB97X-D3(BJ) relaxations of a neutral species, with its vibrations, and its single points in four functionals and with spin–orbit coupling, and its ions at that structure, its Hartree–Fock orbitals and its dipole in small fields, in PySCF (16 atoms): 393 s on 4 vCPUs (AMD EPYC).", "ωB97X-D3(BJ) single points of a neutral and its cation, with the neutral's Hartree–Fock orbitals and G0W0 levels, in PySCF (16 atoms): 35 s on 4 vCPUs (AMD EPYC)."]}